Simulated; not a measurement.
{"formula": "LaCo5", "space_group": "P6/mmm", "property": "magnetic ground state among collinear orders", "method": {"name": "r²SCAN", "program": "dft", "known_error": "On metals of V to Ni other than oxides and halides in our tests, it told rightly whether a magnet has a net moment or is an antiferromagnet in 82 of 96, made strong magnets' net moments 14% too large on average, and gave moments to 13 of 22 that have no magnetic order. Its competing phases and elements may have used any of our builds. Put on one zero, their energies agreed within 0.13 meV per atom in nine of ten, but about one magnetic run in fifty ended in another state."}, "notes": ["The moments are spins alone, and a site's is that within a sphere whose radius is about 0.4 of its atom's shortest bond.", "A label such as Co1 counts that element's sites, in the structure's order.", "Moments that are too large can reverse the polarisation's sign, as they do in iron.", "r²SCAN puts the magnetic metals Cr, Fe and Co too low in energy beside many of their compounds, so one that has been made can seem unstable, most of all where that element is among its competing phases.", "In our tests r²SCAN made most magnetic metals' net moments too large, a few by over half. A weak moment can be several times too large, and even a large one may not be real."], "caution": "Some of these results are doubtful; see the notes after them.", "values": {"magnetic_order": "ferromagnetic", "kind_of_order_is_decided_in_this_method": true, "net_moment_μB_per_formula_unit": 7.9, "magnetisation_T": 1.04, "site_moments_μB": {"La": -0.24, "Co1": 1.86, "Co2": [1.87, 1.8]}, "spin_polarisation_at_fermi_level_percent": -60, "list_of_orders": [{"order": "parallel spins", "energy_meV_per_magnetic_atom": 0}, {"order": "spins opposed in none of the Co1–Co2 pairs at 2.43 Å, half at 2.46 Å and none of the Co1–Co1 pairs at 2.94 Å", "energy_meV_per_magnetic_atom": 89}, {"order": "spins opposed in half of the Co1–Co2 pairs at 2.43 Å, half at 2.46 Å and none of the Co1–Co1 pairs at 2.94 Å", "energy_meV_per_magnetic_atom": 179}, {"order": "spins opposed in all of the Co1–Co2 pairs at 2.43 Å, none at 2.46 Å and none of the Co1–Co1 pairs at 2.94 Å", "energy_meV_per_magnetic_atom": 287}]}, "measured": ["The measured net moment is 8.46 μB per formula unit, at 4.2 K, by magnetisation measurements (quoted by Moze et al., Physical Review B, 1996).", "A measured moment includes the orbital part, which a calculation without spin–orbit coupling leaves out.", "Measured: saturation magnetisation 0.909 T (CaCu5 type).", "Measured: saturation magnetisation 0.911 T.", "Measured: saturation magnetisation 0.92 T (CaCu5 type, 4.2 K).", "Measured: saturation moment per atom 1.21 μB.", "Measured: saturation moment per atom 1.18 μB (CaCu5 type, 4.2 K).", "Measured: saturation moment per atom 1.18 μB (CaCu5 type)."], "structure": {"cell": {"a": 5.145, "c": 3.861}, "sites": [["La", "1a", 0, 0, 0], ["Co", "2c", "1/3", "2/3", 0], ["Co", "3g", 0.5, 0, 0.5]], "relaxed_in": "r²SCAN", "starting_structure": "a measured one from the Crystallography Open Database"}, "ground_state": {"method": "r²SCAN", "program": "dft", "energy_above_hull_meV_per_atom": 66}, "notes_on_the_results": {"notes": ["By their coarse meshes of k-points, the list's energies can be several meV off.", "The polarisation is averaged over about 0.1 eV, and is negative since it favours the minority spin.", "This is the lowest state found from 18 collinear starts. The list's distances and energies, per Co, are from rougher runs with fewer k-points, on the structure relaxed from parallel spins. With the two compared states relaxed and with the full k-points, the best other state lies 54 meV per Co higher. The list leaves out further states, from +181 up.", "The best other state, which lay at +89 meV per Co in the rougher runs, has relaxed into a structure that differs from the ground state's by a strain of up to 4.9% and shifts of up to 0.14 Å. A start with parallel spins that is relaxed from there reaches no clearly lower form.", "In its magnetic order, a distortion strains the crystal by up to 2.2% and shifts atoms by up to 0.07 Å, which is averaged out in the structure that is given.", "The search for the ground state has two passes, and its times and messages cover both. That descent is used where it ends clearly lower. The competing phases had no such descent, so a magnetic one may have a lower state too, which would raise the crystal against it. Other runs, those with parallel spins too, may have ended in higher fillings of the orbitals with no warning, so the differences between the magnetic orders can be off either way.", "The filling of the orbitals can lower the symmetry, and so split sites and k-points that would be equivalent. The space group, polarity and names of k-points here are those of the structure with any slight distortion averaged out. To within 0.01 Å, the relaxed atoms themselves have the space group Cmmm."]}}